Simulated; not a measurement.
{"formula": "MgGeAs2", "space_group": "I-42d", "property": "surface energy and band edges", "of": {"face": "(1 0 1)", "terminations": ["half a plane of As, with Mg at 0.66 Å beneath it as cut", "half a plane of As, with Mg at 0.66 Å beneath it as cut"]}, "method": {"name": "r²SCAN on a slab, with HSE06 for the band edges that are marked so", "program": "dft", "known_error": "In our tests on ten faces, ionisation energies were on average 0.4 eV off in HSE06 and 0.8 in r²SCAN, and up to 1.1 and 1.7 too low (MgO), and seven faces' affinities 0.3 and 0.4 eV off on average, and up to 0.9 and 1.2; the surface energy is untested."}, "notes": ["The band edges are the crystal's own, and leave out the face's states in the gap, which either side may hold.", "The cut leaves half of one plane on each side, and a face that ends in a whole plane can have very different values.", "The cut breaks 8.0 Mg–As (2.62 Å) and 2.7 Ge–As (2.44 Å) bonds per nm², for the two new faces together.", "The slab's two sides end in the same planes, but their atoms may lie differently, so its energy and stress are their means, and any pair of numbers has one for each.", "The slab is bare and stoichiometric. A learned potential (PET-OMat) chose its cut and starting positions, from which r²SCAN relaxed it, with its middle held. A reconstruction may have been missed.", "The remaining notes are on the crystal's structure and ground state.", "The gap in r²SCAN is typically 20 to 30% too narrow, by our tests."], "caution": "Some of these results are doubtful; see the notes after them.", "values": {"mean_surface_energy_J_per_m2": 0.78, "ionisation_energy_eV": [4.66, 4.76], "electron_affinity_eV": [3.44, 3.54], "ionisation_energy_hse06_eV": [4.83, 4.93], "electron_affinity_hse06_eV": [3.32, 3.42], "empty_surface_states_below_conduction_bottom_eV": 0.48, "mean_tensile_surface_stress_averaged_over_directions_N_per_m": 2.2, "outer_atoms_move_out_from_slab_middle_A": [{"As": -0.3}, {"As": -0.29}]}, "structure": {"cell": {"a": 5.963, "c": 11.097}, "sites": [["Mg", "4a", 0, 0, 0], ["Ge", "4b", 0, 0, 0.5], ["As", "8d", 0.2753, 0.25, 0.125]], "relaxed_in": "r²SCAN", "starting_structure": "a calculated one from the Materials Project", "slab": {"atoms": 64, "thickness_A": 21.0, "surface_cell": {"a": 6.97, "b": 10.94, "gamma": 99.8}}}, "ground_state": {"method": "r²SCAN", "program": "dft", "energy_above_hull_meV_per_atom": 8, "magnetic_order": "none"}, "notes_on_the_results": {"notes": ["Relaxing forms new As–As bonds of 2.54 Å.", "It moves Mg atoms by up to 1.3 Å, so the values are of a face that has rearranged, and may no longer end as it was cut.", "Another cut of this face gives 0.91 J/m², as the mean of its two sides.", "Another cut of this face gives 0.8 J/m²."]}, "run_times": {"this_property": ["The learned potential PET-OMat, screening and relaxations of candidate slabs, 3 runs (at most 128 atoms): from 63 s (1 face) to 3.8 min (13 faces) on 16 vCPUs, summing to 6.0 min.", "r²SCAN relaxation in a fixed cell, 11 runs (cell with vacuum): from 69 s (24 atoms, 9 k-points, 6 steps) to 24 min (64 atoms, 8 k-points, 5 steps) on 16 vCPUs (AMD EPYC), summing to 82 min.", "r²SCAN single point, 8 runs: from 5 s (8 atoms, 54 k-points) to 86 s (8 atoms, 1,040 k-points) on 4 vCPUs (AMD EPYC), summing to 3.5 min.", "r²SCAN single point, 23 runs: from 14 s (16 atoms, 105 k-points) to 24 min (64 atoms, 40 k-points, cell with vacuum) on 16 vCPUs, summing to 74 min.", "r²SCAN single point with band energies, 4 runs (cell with vacuum): from 4.8 min (40 atoms, 9 k-points, bands at 20 k-points) to 6.5 min (64 atoms, 15 k-points, bands at 17 k-points) on 16 vCPUs (AMD EPYC), summing to 24 min.", "r²SCAN single point with band energies, 2 runs (8 atoms, bands at 1 k-point): 4 s (32 k-points) and 5 s (75 k-points) on 4 vCPUs (AMD EPYC).", "HSE06 single point with band energies (8 atoms, 75 k-points, bands at 4 k-points): 38 s on 16 vCPUs (AMD EPYC).", "HSE06 single point, 4 runs (cell with vacuum): from 5.9 min (24 atoms, 4 k-points) to 70 min (48 atoms, 6 k-points) on 16 vCPUs (AMD EPYC), summing to 2.3 h.", "HSE06 single point (48 atoms, 6 k-points, cell with vacuum): 38 min on 32 vCPUs (AMD EPYC).", "Together these used 107 vCPU-hours.", "These runs were for 6 cuts of its faces together."]}}